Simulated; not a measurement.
{"formula": "Mn3(P2O7)2", "space_group": "P-1", "property": "magnetic ground state among collinear orders", "method": {"name": "r²SCAN+U (U = 1.7 eV on Mn)", "program": "dft", "known_error": "On oxides and halides with a U in our tests, it told rightly whether a magnet has a net moment or is an antiferromagnet in 158 of 184, missed measured ordered moments by 0.3 μB on average, and gave an order to 10 of 11 that really have none. Its competing phases and elements may have used one too. Put on one zero, their energies agreed within 0.13 meV per atom in nine of ten, but about one magnetic run in fifty ended in another state."}, "notes": ["The moments are spins alone, and a site's is that within a sphere whose radius is about 0.4 of its atom's shortest bond.", "A label such as Mn1 counts that element's sites, in the structure's order.", "In our tests on oxides, the gap in r²SCAN with a U missed measured ones by 0.5 eV on average, and was about as often too wide as too narrow."], "caution": "Some of these results are doubtful; see the notes after them.", "structure": {"cell": {"a": 5.995, "b": 6.58, "c": 7.564, "alpha": 79.73, "beta": 73.62, "gamma": 74.79}, "sites": [["Mn", "1a", 0, 0, 0], ["Mn", "2i", 0.2467, 0.4675, 0.3378], ["P", "2i", 0.212, 0.6982, 0.6875], ["P", "2i", 0.3661, 0.3031, 0.9309], ["O", "2i", 0.061, 0.9019, 0.7644], ["O", "2i", 0.0811, 0.6141, 0.5734], ["O", "2i", 0.2161, 0.5353, 0.8713], ["O", "2i", 0.2458, 0.1468, 0.8872], ["O", "2i", 0.3367, 0.2964, 0.1358], ["O", "2i", 0.3771, 0.7165, 0.18], ["O", "2i", 0.46, 0.7008, 0.5747]], "relaxed_in": "r²SCAN+U (U = 1.7 eV on Mn)", "starting_structure": "a calculated one from the Materials Project"}, "values": {"magnetic_order": "ferromagnetic", "kind_of_order_is_decided_in_this_method": false, "net_moment_μB_per_formula_unit": 13.0, "magnetisation_T": 0.55, "site_moments_μB": {"Mn1": 3.34, "Mn2": 3.73}, "list_of_orders": [{"order": "parallel spins", "energy_meV_per_magnetic_atom": 0}, {"order": "spins opposed in none of the Mn2–Mn2 pairs at 3.25 Å, all of the Mn1–Mn2 pairs at 4.15 Å, all of the Mn2–Mn2 pairs at 4.55 Å and half of the Mn1–Mn2 pairs at 5.04 Å", "energy_meV_per_magnetic_atom": 3.1}, {"order": "spins opposed in none of the Mn2–Mn2 pairs at 3.25 Å, all of the Mn1–Mn2 pairs at 4.15 Å, none of the Mn2–Mn2 pairs at 4.55 Å and none of the Mn1–Mn2 pairs at 5.04 Å", "energy_meV_per_magnetic_atom": 6.4}, {"order": "spins opposed in all of the Mn2–Mn2 pairs at 3.25 Å, none of the Mn1–Mn2 pairs at 4.15 Å, all of the Mn2–Mn2 pairs at 4.55 Å and none of the Mn1–Mn2 pairs at 5.04 Å", "energy_meV_per_magnetic_atom": 53}]}, "ground_state": {"method": "r²SCAN+U", "program": "dft", "energy_above_hull_meV_per_atom": 60}, "notes_on_the_results": {"notes": ["By their coarse meshes of k-points, the list's energies can be several meV off.", "Another structure of this formula, one from the Materials Project in space group P2_1/c, lies 36 meV per atom below the crystal.", "The magnetic order is undecided, since the lowest states are too close to rank with confidence. One of them has opposed spins and no net moment, and the values are for another.", "This is the lowest state found from 18 collinear starts. The list's distances and energies, per Mn, are from rougher runs with fewer k-points, on the structure relaxed from parallel spins. With the full k-points, and relaxed only where that promised a gain, the best other state lies 3.1 meV per Mn higher. The gap depends on the order: in r²SCAN+U and on the same k-points, another state, with opposed spins and no net moment, has a gap of 0.27 eV. The list leaves out further states, from +8.1 up.", "The electrons with a U may settle in several states, and this is the lowest that a search found in this cell."]}}